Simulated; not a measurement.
{"material": "amorphous SiO₂/largely crystalline HfO₂ with an oxide layer of 50% Al and 50% Mg", "family": "dipole layers between amorphous silica and largely crystalline hafnia", "design": {"dopant": "Al", "codopant": "Mg", "share": 50}, "added_cations_1e14_per_cm2": {"Al": 3.63, "Mg": 3.63}, "method": "Learned potentials made this structure. NEP89 quenched the two films, and PET-MAD relaxed them, and then, with every mass set to 25 u, melted the middle of the stack at 5000 K, held it at 3200 K for 4.5 ps, cooled it to 1400 K in 9 ps and then to 100 K, and relaxed it. r²SCAN at 500 eV (PAW, Γ point, dipole correction) then relaxed it for up to 12 steps, towards 0.12 eV/Å. Atoms tagged 0 stayed where the potentials put them, and those tagged 2 moved as one body. The undoped stacks' and crystalline oxides' values were calculated beforehand in the DFT code, with the same PAW files. A threshold shift is the vacuum step of a blank, which is the same stack with a layer of HfO₂, less this stack's.", "check_against_measurements": "This method missed its check: for six elements, differences between mean shifts were 0.32 V off, where 0.25 was allowed and predicting no change gives 0.44. That supports a large change's direction, and not its size. The other quantities are unchecked. Measured with Al alone, in other stacks: +40 mV for each 10¹⁴/cm² (Suarez-Segovia et al., IEEE Electron Device Letters), and +0.12 V for 0.56 nm of its oxide (Zheng et al., IEEE Transactions on Electron Devices, 2022).", "limits": "There is no silicon channel, gate metal or fixed charge, and the layer was put at the interface by hand. The potentials have no explicit long-range electrostatics. PET-MAD's energies favour large dipoles more than r²SCAN's do, so it probably exaggerates differences between layers. The slab's free faces can set its gap. The melt's height is fixed by an assumed volume for each oxide, which the added thickness mostly repeats.", "note": "This is one small glass. Its step scatters from glass to glass by 0.6 to 1.2 V, depending on the layer, so only the mean of many is a prediction. A state's shares are as the DFT code divides it among the atoms, and another division would give other shares.", "zero_of_the_shifts": "The blank only adds HfO₂ to HfO₂, which should shift nothing, yet its vacuum step lies 0.26 ± 0.05 V from that of the stack with no layer, for an unknown cause. So the zero of these shifts is unsure by about that much, and those from the blank were mostly more negative than the measured ones.", "threshold_shift_of_all_cells_V": {"mean": -0.264, "standard_error": 0.083, "cells": 128, "mean_from_the_stack_with_no_layer": 0.0}, "r2SCAN": {"vacuum_step_hafnia_less_silica_eV": -1.367, "slab_gap_eV": 3.942, "highest_filled_state_shares": {"O": 0.94, "Si": 0.05, "Hf": 0.0, "Mg": 0.01, "Al": 0.0}, "lowest_empty_state_shares": {"O": 0.46, "Si": 0.0, "Hf": 0.53, "Mg": 0.0, "Al": 0.0}, "threshold_shift_V": -0.028, "largest_force_left_eV_per_angstrom": 0.672, "dopants": {"Al": {"effective_coordination_number": 4.32, "oxygen_bond_angstrom": 1.806, "share_of_its_oxygens_on_Si": 0.67, "share_of_its_oxygens_on_Hf": 0.33}, "Mg": {"effective_coordination_number": 4.49, "oxygen_bond_angstrom": 2.044, "share_of_its_oxygens_on_Si": 0.67, "share_of_its_oxygens_on_Hf": 0.44}}, "Si_O_Si_bridges": 39, "oxygens_on_one_Si": 18, "O_O_bonds": 0}, "structure_from_the_learned_potentials": {"cell_angstrom": [10.5, 10.5, 28.0], "elements": "O O Si O Si O O O O O Si Si O O O O O O O Si O O Si O O O O O Si O O O O Si O Si O Si O O Si O O O Si O O O Si O Si Si Si Si Si O O O O O O O O O Si Si Si Si O Si O Si O O O Hf O O O O O O O Hf Hf O O O O O Hf Hf O O O O O O Hf Hf O O Hf O Hf O O Hf Hf O Hf Hf O O Hf O Hf O O Hf O O O O O O Hf O Hf O O Hf O O O Hf O Hf Hf O O Hf Hf O Mg Mg Mg O O O O Al Al Al O Mg O O O O Al O", "tags": "111011001000011111000100110010101011101010011011010000000011000001111111212212121112222111212211112111111221122112221222212122221122111211222112111111111111111111", "positions_angstrom": [[0.448, 5.552, 11.95], [10.343, 3.946, 9.408], [1.95, 0.52, 9.372], [2.556, 7.418, 8.6], [10.387, 2.703, 10.455], [1.0, 0.888, 14.642], [2.048, 0.667, 7.773], [3.734, 3.728, 5.84], [1.314, 9.591, 9.717], [0.396, 8.59, 7.556], [4.088, 7.032, 8.25], [5.14, 9.681, 6.721], [4.251, 5.845, 7.162], [4.12, 1.72, 12.393], [1.788, 0.185, 12.236], [5.64, 4.116, 11.823], [0.359, 7.185, 9.859], [2.432, 7.24, 11.508], [7.866, 5.01, 7.451], [4.957, 4.532, 6.524], [5.914, 10.472, 7.922], [8.132, 0.045, 9.296], [1.022, 4.642, 8.413], [4.654, 8.32, 7.46], [6.321, 1.688, 10.434], [6.421, 8.723, 10.005], [7.579, 8.41, 7.751], [7.849, 2.363, 8.19], [1.248, 10.221, 15.775], [9.134, 9.117, 5.679], [0.076, 2.634, 12.126], [1.551, 3.405, 7.502], [7.237, 4.257, 9.776], [1.189, 8.236, 8.904], [8.964, 8.292, 12.885], [1.414, 6.293, 10.784], [6.783, 9.806, 12.526], [7.139, 3.821, 8.27], [1.612, 6.571, 14.103], [9.204, 5.132, 5.308], [0.759, 5.327, 13.607], [6.347, 9.361, 5.645], [3.873, 10.435, 6.048], [1.962, 5.174, 9.652], [8.326, 9.714, 13.156], [7.524, 7.031, 5.564], [8.278, 4.284, 12.212], [0.939, 1.66, 9.878], [2.306, 0.413, 6.19], [3.348, 0.55, 10.195], [7.704, 5.474, 5.902], [7.001, 9.549, 8.746], [0.225, 5.644, 5.695], [2.143, 3.384, 5.96], [7.676, 8.526, 6.126], [5.615, 3.677, 7.741], [6.231, 4.824, 5.496], [2.024, 1.841, 5.456], [4.956, 6.657, 9.582], [8.836, 2.162, 10.631], [0.423, 7.21, 5.239], [0.58, 5.734, 7.289], [1.295, 9.807, 5.524], [1.266, 4.502, 5.131], [0.193, 8.676, 5.964], [5.941, 7.346, 10.679], [7.011, 4.698, 11.286], [7.681, 1.565, 9.62], [7.2, 6.346, 11.142], [5.453, 8.983, 12.993], [4.0, 9.637, 12.575], [3.33, 0.456, 11.845], [9.235, 7.073, 21.035], [1.708, 8.872, 15.078], [7.486, 9.825, 22.808], [5.738, 8.536, 22.428], [4.045, 3.354, 15.561], [2.24, 4.553, 20.845], [3.772, 0.564, 19.122], [3.99, 2.143, 22.867], [2.269, 10.494, 17.093], [9.285, 0.499, 12.688], [8.837, 4.814, 17.7], [9.242, 3.294, 22.433], [0.487, 0.709, 21.334], [5.744, 4.544, 20.848], [0.491, 2.143, 22.862], [6.994, 3.69, 15.805], [0.71, 0.652, 19.198], [9.187, 1.924, 17.705], [9.236, 8.537, 22.427], [9.386, 7.072, 18.369], [3.983, 9.827, 22.803], [7.487, 7.385, 22.855], [7.537, 6.532, 19.227], [5.617, 5.753, 17.234], [10.0, 6.709, 16.541], [5.603, 8.808, 17.759], [7.487, 5.954, 21.328], [9.459, 3.462, 18.918], [7.554, 0.468, 19.247], [3.986, 6.132, 19.294], [5.758, 0.474, 18.393], [0.877, 3.431, 18.926], [2.021, 9.263, 18.744], [3.985, 7.387, 22.854], [3.987, 4.582, 22.8], [2.247, 5.329, 18.557], [9.36, 10.361, 18.387], [0.483, 9.828, 22.799], [3.986, 5.956, 21.328], [6.868, 8.884, 16.006], [8.318, 8.78, 17.631], [7.492, 2.141, 22.869], [3.988, 0.709, 21.34], [0.489, 4.584, 22.796], [5.681, 7.014, 18.661], [5.741, 9.795, 20.85], [2.238, 7.075, 21.03], [5.742, 3.291, 22.435], [2.24, 1.823, 21.046], [7.998, 10.123, 14.745], [5.737, 7.069, 21.038], [0.107, 8.693, 18.823], [2.235, 9.799, 20.844], [9.24, 4.548, 20.845], [2.24, 3.295, 22.431], [5.741, 1.82, 21.053], [2.219, 1.973, 18.331], [6.372, 0.466, 16.445], [9.238, 1.824, 21.049], [7.489, 0.706, 21.341], [0.4, 5.967, 19.237], [7.442, 6.996, 15.582], [5.327, 7.605, 12.14], [2.236, 8.539, 22.424], [1.53, 2.522, 16.572], [7.242, 1.825, 15.103], [0.487, 5.958, 21.323], [7.492, 4.581, 22.803], [9.232, 9.798, 20.848], [8.513, 5.436, 15.757], [5.201, 3.837, 17.028], [0.488, 7.388, 22.85], [8.992, 6.429, 12.384], [2.264, 8.213, 13.183], [1.47, 7.071, 16.01], [5.464, 8.751, 14.575], [1.389, 3.955, 14.143], [3.441, 3.583, 18.315], [2.324, 7.552, 17.895], [5.636, 2.365, 11.912], [2.349, 3.764, 15.595], [0.492, 1.028, 12.97], [10.305, 10.381, 16.548], [10.295, 1.882, 15.957], [9.062, 2.426, 14.546], [5.88, 2.389, 18.152], [6.942, 2.055, 13.145], [9.671, 5.462, 14.11], [8.712, 2.541, 12.689], [2.106, 5.228, 16.598]]}, "structure_after_r2SCAN": {"cell_angstrom": [10.5, 10.5, 28.0], "elements": "O O Si O Si O O O O O Si Si O O O O O O O Si O O Si O O O O O Si O O O O Si O Si O Si O O Si O O O Si O O O Si O Si Si Si Si Si O O O O O O O O O Si Si Si Si O Si O Si O O O Hf O O O O O O O Hf Hf O O O O O Hf Hf O O O O O O Hf Hf O O Hf O Hf O O Hf Hf O Hf Hf O O Hf O Hf O O Hf O O O O O O Hf O Hf O O Hf O O O Hf O Hf Hf O O Hf Hf O Mg Mg Mg O O O O Al Al Al O Mg O O O O Al O", "tags": "111011001000011111000100110010101011101010011011010000000011000001111111212212121112222111212211112111111221122112221222212122221122111211222112111111111111111111", "positions_angstrom": [[0.542, 5.673, 11.862], [10.329, 3.995, 9.374], [1.924, 0.554, 9.357], [2.556, 7.418, 8.6], [10.379, 2.755, 10.413], [1.245, 1.431, 14.473], [2.048, 0.667, 7.773], [3.734, 3.728, 5.84], [1.378, 9.591, 9.719], [0.396, 8.59, 7.556], [4.088, 7.032, 8.25], [5.14, 9.681, 6.721], [4.251, 5.845, 7.162], [4.12, 1.91, 12.377], [1.902, 0.217, 12.211], [5.704, 4.259, 11.857], [0.365, 7.185, 9.84], [2.523, 7.356, 11.383], [7.866, 5.01, 7.451], [4.957, 4.532, 6.524], [5.914, 10.472, 7.922], [8.099, 0.066, 9.333], [1.022, 4.642, 8.413], [4.654, 8.32, 7.46], [6.354, 1.769, 10.539], [6.372, 8.761, 9.99], [7.579, 8.41, 7.751], [7.849, 2.363, 8.19], [1.42, 10.754, 15.608], [9.134, 9.117, 5.679], [0.197, 2.801, 12.036], [1.551, 3.405, 7.502], [7.232, 4.292, 9.761], [1.189, 8.236, 8.904], [9.258, 8.533, 12.34], [1.524, 6.351, 10.71], [6.991, 9.963, 12.387], [7.139, 3.821, 8.27], [1.627, 6.991, 13.932], [9.204, 5.132, 5.308], [0.737, 5.741, 13.513], [6.347, 9.361, 5.645], [3.873, 10.435, 6.048], [2.002, 5.174, 9.619], [8.56, 9.826, 12.938], [7.524, 7.031, 5.564], [8.38, 4.37, 12.121], [0.842, 1.639, 9.819], [2.306, 0.413, 6.19], [3.324, 0.754, 10.131], [7.704, 5.474, 5.902], [7.001, 9.549, 8.746], [0.225, 5.644, 5.695], [2.143, 3.384, 5.96], [7.676, 8.526, 6.126], [5.615, 3.677, 7.741], [6.231, 4.824, 5.496], [2.024, 1.841, 5.456], [4.931, 6.685, 9.614], [8.846, 2.22, 10.63], [0.423, 7.21, 5.239], [0.58, 5.734, 7.289], [1.295, 9.807, 5.524], [1.266, 4.502, 5.131], [0.193, 8.676, 5.964], [5.931, 7.391, 10.69], [7.076, 4.778, 11.265], [7.673, 1.596, 9.658], [7.242, 6.423, 11.054], [5.626, 9.212, 12.876], [4.214, 9.813, 12.292], [3.424, 0.631, 11.756], [9.459, 7.913, 20.821], [1.778, 9.39, 14.873], [7.709, 10.665, 22.595], [5.962, 9.376, 22.215], [4.159, 4.224, 15.164], [2.463, 5.393, 20.631], [4.078, 1.426, 18.911], [4.213, 2.983, 22.654], [2.452, 10.984, 16.917], [9.422, 0.744, 12.662], [9.061, 5.485, 17.616], [9.465, 4.134, 22.219], [0.71, 1.549, 21.121], [5.967, 5.384, 20.634], [0.715, 2.983, 22.648], [7.154, 4.6, 15.571], [0.869, 1.477, 18.998], [9.384, 2.679, 17.426], [9.46, 9.377, 22.214], [9.57, 7.768, 18.183], [4.206, 10.667, 22.589], [7.71, 8.225, 22.642], [7.729, 7.203, 19.03], [5.584, 6.535, 17.047], [10.175, 7.376, 16.37], [5.699, 9.545, 17.69], [7.711, 6.794, 21.115], [9.721, 4.11, 18.762], [7.754, 1.36, 19.028], [4.157, 6.95, 19.126], [6.007, 1.064, 18.132], [1.135, 4.206, 18.712], [2.219, 9.848, 18.56], [4.208, 8.227, 22.641], [4.211, 5.422, 22.587], [2.453, 6.062, 18.377], [9.546, 11.078, 18.17], [0.706, 10.668, 22.586], [4.209, 6.796, 21.115], [7.079, 9.366, 15.802], [8.476, 9.453, 17.588], [7.715, 2.981, 22.656], [4.211, 1.549, 21.127], [0.712, 5.424, 22.582], [5.877, 7.728, 18.49], [5.965, 10.635, 20.636], [2.462, 7.915, 20.817], [5.965, 4.131, 22.222], [2.464, 2.663, 20.833], [8.44, 9.887, 14.551], [5.96, 7.909, 20.825], [0.308, 9.436, 18.646], [2.458, 10.639, 20.631], [9.463, 5.388, 20.632], [2.464, 4.135, 22.217], [5.964, 2.66, 20.84], [2.469, 2.682, 18.226], [6.923, 0.867, 16.267], [9.462, 2.663, 20.835], [7.712, 1.546, 21.128], [0.642, 6.757, 19.056], [7.504, 7.442, 15.666], [5.486, 7.728, 12.206], [2.46, 9.379, 22.21], [1.86, 3.065, 16.434], [7.318, 2.631, 15.308], [0.71, 6.798, 21.109], [7.715, 5.421, 22.59], [9.455, 10.638, 20.635], [8.698, 6.008, 15.65], [5.241, 4.643, 16.674], [0.711, 8.228, 22.637], [9.117, 6.659, 12.005], [2.218, 8.597, 12.898], [1.589, 7.649, 15.803], [5.585, 9.22, 14.47], [1.232, 4.382, 14.207], [3.724, 4.309, 18.117], [2.466, 8.168, 17.67], [5.698, 2.516, 12.021], [2.464, 4.396, 15.437], [0.643, 1.236, 12.848], [10.489, 11.034, 16.373], [10.593, 2.551, 15.711], [9.111, 2.815, 14.507], [6.06, 2.877, 17.158], [6.964, 2.295, 13.322], [9.652, 5.986, 13.884], [8.752, 2.661, 12.707], [2.233, 5.84, 16.434]]}, "run_times": ["melt and quench of 2 cells with the learned potential PET-MAD, 64 runs (162 atoms): 2,383 to 5,736 s each on 4 vCPUs (AMD EPYC, Intel Xeon).", "r²SCAN relaxation, 128 runs (162 atoms): 90 to 1,083 s each on 16 vCPUs (AMD EPYC, Intel Xeon).", "HSE06 single point, 4 runs (162 atoms): 473 to 665 s each on 16 vCPUs (AMD EPYC, Intel Xeon)."]}